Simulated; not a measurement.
{"formula": "K3PuSb2Te6", "space_group": "C2/m", "property": "orbital make-up of the electronic states", "method": {"name": "r²SCAN+rVV10, with Löwdin's projections of the states", "program": "our DFT code", "known_error": "In our tests on 61 crystals, our DFT code and VASP agreed within 0.05 eV on a centre and 1 point on a share nine times in ten, but another choice of orbitals often changes a share by 10 to 60% of itself, and typically moves a centre by 0.1 eV, or by 0.3 for an early metal's d and 0.7 for a metal's p."}, "notes": ["Our DFT code projects the states on free atoms' orbitals, made orthogonal by Löwdin's method, and our own script averages over energy, so counts and shares are approximate.", "A shell's centre is the mean energy of the middle 80% of its filled states, over all its element's atoms, and its marks are the means around their 10% and 90% points. Its count includes its share of the bonds, so a formally empty shell has one too.", "Energies are from the valence-band top, and states are counted down to −12 eV, or −17 for K 3p, Pu 6d, Sb 5s, Sb 5p, Te 5s and Te 5p. A shell may have gaps between its marks, so its centre is a mean and needn't be a level. Weight in a distant band can pull a mark far out, and the centre too.", "In reality the 5f states of Pu are much changed by spin–orbit coupling and by correlation, which are left out, so their figures are only a rough guide.", "The shares of the highest filled and the lowest empty state are means over any states that are degenerate with them. Those within 0.3 eV can differ, since a flatter band nearby can outweigh that state.", "The rest of the states lies in shells that aren't named, such as most elements' outer s, or in no orbital, as between the atoms. Most metals' empty p shells aren't projected on, so their neighbours' counts and shares take in part of that weight.", "The d shell of Pu is wide enough to take in part of the neighbours' states, so its weight in the filled states can be too high.", "These states are calculated without spin–orbit coupling, which would split Sb 5p and Te 5p.", "The remaining notes are on the crystal's structure and ground state.", "A partly filled 5f shell has several states in r²SCAN, and a calculation can end in one that is up to 0.1 eV per atom above the lowest, with another gap and another ranking of the magnetic orders.", "Spin–orbit coupling, which is left out, splits the 5f bands of plutonium, and may change the band gap markedly.", "With moments on an open 5f shell, the gap in r²SCAN+rVV10 was typically one to two thirds of HSE06's in our tests, both without spin–orbit coupling, which may narrow them.", "r²SCAN+rVV10 can choose the wrong magnetic order, or give one to a crystal that really has none."], "caution": "The crystal's structure or ground state is in some doubt; see the notes after the results.", "values": {"filled_shells": {"K 3p": {"electrons_per_atom": 6.0, "centre_eV": -14.04, "lower_mark_eV": -14.1, "upper_mark_eV": -14.0}, "Pu 6d": {"electrons_per_atom": 2.1, "centre_eV": null, "lower_mark_eV": null, "upper_mark_eV": -0.8}, "Pu 5f": {"electrons_per_atom": 5.3, "centre_eV": -0.55, "lower_mark_eV": -1.5, "upper_mark_eV": 0.0}, "Sb 5s": {"electrons_per_atom": 2.0, "centre_eV": -8.31, "lower_mark_eV": -11.6, "upper_mark_eV": -0.8}, "Sb 5p": {"electrons_per_atom": 2.6, "centre_eV": null, "lower_mark_eV": null, "upper_mark_eV": -2.2}, "Te 5s": {"electrons_per_atom": 1.8, "centre_eV": -10.4, "lower_mark_eV": -11.5, "upper_mark_eV": -8.1}, "Te 5p": {"electrons_per_atom": 4.6, "centre_eV": -1.81, "lower_mark_eV": -3.8, "upper_mark_eV": -0.6}}, "shares_within_0.3_eV_of_the_valence_band_top_percent": {"Pu 5f": 63, "Te 5p": 30, "Sb 5s": 4, "Pu 6d": 1, "Sb 5p": 1, "the rest": 1}, "shares_within_0.3_eV_of_the_conduction_band_bottom_percent": {"Pu 5f": 86, "Te 5p": 10, "Sb 5p": 2, "the rest": 2}, "shares_of_the_highest_filled_state_percent": {"Pu 5f": 53, "Te 5p": 39, "Sb 5s": 6, "the rest": 1}, "shares_of_the_lowest_empty_state_percent": {"Pu 5f": 87, "Te 5p": 9, "Sb 5p": 3, "the rest": 2}}, "structure": {"cell": {"a": 7.808, "b": 13.526, "c": 8.52, "beta": 107.91}, "sites": [["K", "2a", 0, 0, 0], ["K", "4g", 0, 0.334, 0], ["Pu", "2d", 0, 0.5, 0.5], ["Sb", "4h", 0, 0.1672, 0.5], ["Te", "4i", 0.2305, 0, 0.7118], ["Te", "8j", 0.2399, 0.3303, 0.71]], "relaxed_in": "r²SCAN+rVV10", "starting_structure": "a calculated one from the Alexandria database"}, "ground_state": {"method": "r²SCAN+rVV10", "program": "our DFT code", "energy_above_hull_meV_per_atom": 4, "magnetic_order": "antiferromagnetic", "kind_of_order_is_decided_in_this_method": false}, "notes_on_the_results": {"notes": ["Part of Pu 6d lies far down, among the s bands, which pull its lower mark down to −10.7 eV, and can pull its centre too, which comes out at −3.50 eV, so neither is given as a value.", "Part of Sb 5p lies far down, among the s bands, which pull its lower mark down to −8.5 eV, and can pull its centre too, which comes out at −3.59 eV, so neither is given as a value.", "The highest energy at which K 3p holds most of the states is −13.94 eV, and the next band begins 1.80 eV above that.", "The remaining notes are on the crystal's structure and ground state.", "The ground state's moments on plutonium are the spins alone, without the orbital moments that spin–orbit coupling brings. The real moments on plutonium, and their order, may be quite different, or they may vanish.", "The magnetic order is undecided, since the lowest states are too close to rank with confidence.", "The gap depends on the order: in r²SCAN+rVV10 and on the same k-points, another state, with a net moment of 5.0 μB per formula unit, has a gap that is 0.07 eV narrower."]}, "run_times": {"this_property": ["Our DFT code, r²SCAN+rVV10 single point with density of states (24 atoms, 36 k-points, 288-point k-mesh for the density of states, spin-polarised): 14 min on 16 vCPUs (Intel Xeon)."]}}